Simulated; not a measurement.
{"formula": "Sr(VO)2(AsO4)2", "space_group": "P2_12_12_1", "property": "refractive index and optical absorption", "method": {"name": "r²SCAN+U by independent particles, moved to HSE06's gap, without excitons, local fields, phonons or spin–orbit coupling", "program": "dft", "known_error": "We have no test on magnets, and in our tests on 54 other crystals with direct gaps over 1.2 eV, it missed the refractive index measured below the gap by 3% on average."}, "notes": ["The onsets share the error of HSE06's gap. In our tests on seven magnetic oxides of Ti or V, HSE06's gap was 0.9 to 2.2 eV wider than the measured one.", "Coordinates of k are in the reciprocal axes of the conventional cell.", "The remaining notes are on the crystal's structure and ground state.", "r²SCAN+U can choose the wrong magnetic order, or give one to a crystal that really has none.", "A U can give moments to a compound with one d electron that really has none, as it does the metal SrVO₃, and VO₂, whose ions really pair."], "caution": "Some of these results are doubtful; see the notes after them.", "values": {"refractive_index_at_long_wavelengths": 1.94, "electronic_permittivity": 3.76, "refractive_index_at_589_nm": 2.0, "refractive_index_at_589_nm_by_polarisation": {"along a": 2.09, "along b": 1.95, "along c": 1.96}, "birefringence_at_long_wavelengths": 0.104, "birefringence_at_589_nm": 0.134, "abbe_number": 18, "onset_of_direct_absorption_at_1_per_μm_eV": 2.97, "onset_above_band_gap_eV": 0.03, "onset_of_direct_absorption_at_10_per_μm_eV": 3.47, "direct_absorption_at_589_nm_per_μm": 0, "efficiency_of_an_ideal_solar_cell_0.5_μm_thick_by_direct_absorption_percent": 4.0}, "structure": {"cell": {"a": 4.909, "b": 12.552, "c": 12.735}, "sites": [["Sr", "4a", 0.2424, 0.0056, 0.2674], ["V", "4a", 0.004, 0.8473, 0.0066], ["V", "4a", 0.2241, 0.2427, 0.0971], ["As", "4a", 0.0447, 0.4675, 0.9983], ["As", "4a", 0.2371, 0.2619, 0.7193], ["O", "4a", 0.0197, 0.1868, 0.223], ["O", "4a", 0.0216, 0.2018, 0.8029], ["O", "4a", 0.0186, 0.7132, 0.4892], ["O", "4a", 0.095, 0.3943, 0.1096], ["O", "4a", 0.0912, 0.8988, 0.6042], ["O", "4a", 0.1032, 0.3653, 0.6506], ["O", "4a", 0.1712, 0.8463, 0.1465], ["O", "4a", 0.1701, 0.4802, 0.4475], ["O", "4a", 0.1777, 0.0583, 0.4554], ["O", "4a", 0.2405, 0.7311, 0.968]], "relaxed_in": "r²SCAN+U (U = 1 eV on V)", "starting_structure": "a calculated one from the Materials Project"}, "ground_state": {"method": "r²SCAN+U", "program": "dft", "energy_above_hull_meV_per_atom": 0, "magnetic_order": "antiferromagnetic", "kind_of_order_is_decided_in_this_method": false}, "notes_on_the_results": {"notes": ["Every transition is moved up by 1.53 eV, which makes the least direct gap 2.94 eV, as in HSE06. That is also its band gap.", "The transition across r²SCAN+U's least direct gap, at the zone-boundary point k = (0, 0.5, 0), is weak: its Kane energy 2|p|²/m is 0.03 eV, as a mean over polarisations (0.00 along a, 0.00 along b and 0.09 along c). The first transition at that point whose mean Kane energy is 1 eV or more lies 1.91 eV higher.", "Some polarisation reaches 1 per μm at 2.94 eV, and at 3.39 eV all of them do, a spread of 0.45 eV. By axis, it is first reached at 3.09 eV along a, 3.39 eV along b and 2.94 eV along c. In between, the strongest absorption falls back to 1.4 per μm, at 3.06 eV.", "Up to 10 eV, the mean ε₂, smoothed, has peaks of 1.6 at 3.6 eV and 3.4 at 7.1 eV.", "Sunlight (AM1.5G) offers 2.2 mA/cm² above the band gap of 2.94 eV, of which a film 500 nm thick on a mirror, with no reflection at its front, absorbs 1.7. With only the radiative loss of a perfect absorber with that gap, a film's efficiency would be 4.0%. That is as uncertain as the absorption near the edge.", "The shift exceeds the gap that it corrects, so the strength of the absorption near the edge is uncertain. Where that absorption is strong, the index is uncertain too, even at long wavelengths. In a magnet one shift for all transitions is crude, and those within an ion's own shell, which colour many such crystals, are missing.", "The remaining notes are on the crystal's structure and ground state.", "The magnetic order is undecided, since the lowest states are too close to rank with confidence.", "The gap depends on the order: in r²SCAN+U and on the same k-points, another state, with a net moment of 2.0 μB per formula unit, has a gap that is 0.07 eV narrower."]}, "run_times": {"this_property": ["HSE06 single point with band energies (60 atoms, 8 k-points, bands at 4 k-points, spin-polarised): 3.4 min on 32 vCPUs (AMD EPYC).", "r²SCAN+U single point with independent-particle optics, 2 runs (60 atoms, 72 k-points, spin-polarised): 13 min (1 k-point for the optics, 135 empty bands) and 2.5 h (231 empty bands) on 16 vCPUs (AMD EPYC).", "Together these used 45 vCPU-hours."]}}